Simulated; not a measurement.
{"reaction": "Hf(NMe2)3(hmds) → Hf(NMe2)3 + hmds", "what": "Loss of hmds from (bis(trimethylsilyl)amido)tris(dimethylamido)hafnium as a radical, in the gas", "ligands": {"NMe2": "dimethylamido", "hmds": "bis(trimethylsilyl)amido"}, "about": "Each species is calculated as one uncharged molecule in vacuum, in its lowest form found, whatever its form in a real solid, liquid or vapour. Molecules are chosen to fill series, and some have never been made.", "series": ["Loss of hmds from M(NMe2)3(hmds) as a radical, in the gas", "Loss of X from Hf(NMe2)3X as a radical, in the gas", "Loss of hmds from Hf(hmds)Z3 as a radical, in the gas"], "method": {"program": "The DFT code, in Gaussian basis sets, with all electrons and scalar relativity (X2C).", "structures": "Shapes, conformers and spins were searched with the learned potential OrbMol-v2. The lowest few of each spin were then relaxed in PBE0-D3(BJ), which also gave the harmonic vibrations. That used x2c-TZVPPall on C and H, and the energies' basis on other atoms.", "energies": "Single points on those structures, each with a search for lower electronic states, in x2c-TZVPPall (quadruple zeta from K on) with added diffuse functions, and with no counterpoise correction. Open shells are unrestricted, and so is a singlet where that lowers it. Each species has the spin that is lowest in ωB97M-V, which is the main method. ωB97M(2) is a double hybrid. Its second-order term can fail badly for a partly filled d shell, above all in the first row.", "thermal_terms": "An ideal gas at 1 bar, of rigid rotors with PBE0-D3(BJ)'s unscaled harmonic vibrations. The entropy of modes under about 100 cm⁻¹ is damped by Grimme's formula. Only one conformer counts, so entropies and free energies of floppy molecules are rough. All the methods share these terms, and the spin–orbit shift.", "charges_and_bond_orders": "Intrinsic charges and spin populations come from the DFT code's own form of intrinsic atomic orbitals, and bond orders are Wiberg–Mayer indices in similar orbitals.", "spin_orbit_coupling": "Its shift is that of self-consistent two-component PBE0, in a triple-zeta basis with spin–orbit core potentials on heavy atoms. A light degenerate radical has its first-order lowering instead, and a free F, Cl or Br atom has its hydride's shift plus that lowering (an atom's from the DFT code's built-in PBE atom)."}, "check_against_measurements": "This reaction counts as unchecked, as the check had too few cases like it. On 30 measured transition metals' bond enthalpies (nearly all to F, Cl or methyl, and none of them to Zr or Hf), ωB97M-V is off by a mean of 18 kJ/mol (4.8%), and passes the marks that were set beforehand.", "check_of_the_search": "Of 139 random reactions that were searched again, with 2.5 times the effort and other random starts, 0 of 263 species and 2 of 32 saddles came out over 4 kJ/mol lower. The largest fall in a barrier was 41 kJ/mol (13%). The reaction enthalpies moved by a mean of 0.1 kJ/mol (0.04%). That leaves out 1 whose repeat hadn't ended.", "products_less_reactants": {"enthalpy_at_298_K_kJ_per_mol": {"ωB97M-V": 493.8, "PBE0-D3(BJ)": 470.4, "r²SCAN-D4": 453.3, "ωB97M(2)": 496.0}, "agreement": "The 4 values agree on its sign. They span 43 kJ/mol, or 9% of ωB97M-V's.", "its_parts_kJ_per_mol": {"ωB97M-V electronic energy": 501.4, "spin–orbit shift": 0.2, "PBE0-D3(BJ) zero-point energy": -9.6, "heating to 298 K": 1.8}, "PBE0-D3(BJ)_entropy_at_298_K_J_per_mol_K": 230, "ωB97M-V_Gibbs_energy_at_1_bar_kJ_per_mol": {"298 K": 425, "500 K": 378, "700 K": 331}, "D3(BJ)_dispersion's_part_of_PBE0's_value_kJ_per_mol": 53.4}, "the_broken_bond_in_PBE0-D3(BJ)": {"ligand": "hmds", "distances_Å": {"Hf–N": 2.07}, "bond_order": 0.88, "relaxed_force_constant_N_per_m": 250, "ligand's_intrinsic_charge_e": -0.4, "ligand's_Bader_charge_e": -0.65, "electronic_energy_to_part_the_unrelaxed_fragments_kJ_per_mol": 516, "their_relaxation_afterwards_kJ_per_mol": {"the rest": -25, "the ligand": -14}}, "ceilings_on_the_rate": {"method": "A rough ceiling, as no path was searched: the equilibrium constant, times the rate at which the two products would rejoin if every collision of hard spheres 5 Å across did so, and at most kT/h. A barrier to rejoining, a change of spin or the need to line up makes the real rate lower, perhaps by powers of ten. It's the forward rate alone, in the high-pressure limit, so a small molecule at a reactor's pressure can be far slower, and a surface far faster. The rates aren't checked against measurements, and an error of 10 kJ/mol changes one 8-fold at 300 °C. The methods share their entropies, whose error can be tenfold too, and isn't in the spread.", "200 °C": {"log10_of_the_rate_per_s": {"ωB97M-V": -32.8, "PBE0-D3(BJ)": -30.2, "r²SCAN-D4": -28.3, "ωB97M(2)": -33.1}, "spread_across_methods_in_powers_of_ten": 4.7, "in_ωB97M-V": {"set_by": "the products' parting", "ΔH_kJ_per_mol": 492, "log10_of_the_prefactor_of_exp(−ΔH/RT)_per_s": 21.5}}, "300 °C": {"log10_of_the_rate_per_s": {"ωB97M-V": -23.3, "PBE0-D3(BJ)": -21.2, "r²SCAN-D4": -19.6, "ωB97M(2)": -23.5}, "spread_across_methods_in_powers_of_ten": 3.9, "in_ωB97M-V": {"set_by": "the products' parting", "ΔH_kJ_per_mol": 491, "log10_of_the_prefactor_of_exp(−ΔH/RT)_per_s": 21.4}}, "400 °C": {"log10_of_the_rate_per_s": {"ωB97M-V": -16.7, "PBE0-D3(BJ)": -14.9, "r²SCAN-D4": -13.5, "ωB97M(2)": -16.8}, "spread_across_methods_in_powers_of_ten": 3.3, "in_ωB97M-V": {"set_by": "the products' parting", "ΔH_kJ_per_mol": 489, "log10_of_the_prefactor_of_exp(−ΔH/RT)_per_s": 21.3}}}, "species": [{"species": "Hf(NMe2)3(hmds)", "name": "(bis(trimethylsilyl)amido)tris(dimethylamido)hafnium", "formula": "C12H36HfN4Si2", "spin": "singlet", "starts_relaxed": {"by the learned potential": 48, "by DFT, until clearly higher": 2}, "in_PBE0-D3(BJ)": {"bonds_to_the_centre": [{"ligand": "NMe2", "count": 2, "distances_Å": {"Hf–N": 2.026}, "bond_order": 0.98, "relaxed_force_constant_N_per_m": 300, "ligand's_intrinsic_charge_e": -0.32}, {"ligand": "NMe2", "count": 1, "distances_Å": {"Hf–N": 2.039}, "bond_order": 0.96, "relaxed_force_constant_N_per_m": 303, "ligand's_intrinsic_charge_e": -0.33}, {"ligand": "hmds", "count": 1, "distances_Å": {"Hf–N": 2.07}, "bond_order": 0.88, "relaxed_force_constant_N_per_m": 250, "ligand's_intrinsic_charge_e": -0.4}], "angles_degrees": {"N–Hf–N": [105, 110, 111, 112, 113]}, "centre's_charge_e": {"intrinsic": 1.38, "Bader": 2.46}, "dipole_moment_D": 1.16, "highest_filled_level_eV": -5.82, "orbital_gap_eV": 5.49, "zero_point_energy_kJ_per_mol": 1241.5, "entropy_at_298_K_J_per_mol_K": 833, "strongest_harmonic_infrared_bands_[cm⁻¹,km/mol]": [[884, 538], [955, 406], [989, 366], [2960, 302], [2967, 357]], "atoms_Å": "Hf 0.000 0.000 0.000; C 0.930 1.614 2.307; N 1.272 0.463 1.508; C 2.511 -0.145 1.914; H 1.712 2.386 2.269; H 0.774 1.353 3.364; H 0.005 2.080 1.948; H 2.756 -0.990 1.269; H 2.468 -0.514 2.950; H 3.348 0.567 1.861; C -2.842 -0.974 -0.259; N -1.898 -0.358 0.639; C -2.451 -0.154 1.950; H -2.394 -1.150 -1.243; H -3.733 -0.348 -0.412; H -3.189 -1.949 0.115; H -2.766 -1.102 2.413; H -1.716 0.302 2.618; H -3.333 0.502 1.926; C -1.306 2.084 -1.869; N -0.128 1.685 -1.141; C 0.882 2.714 -1.179; H -1.088 2.258 -2.934; H -2.084 1.320 -1.812; H -1.734 3.016 -1.471; H 1.199 2.939 -2.208; H 1.770 2.412 -0.619; H 0.516 3.656 -0.745; C 1.958 -2.951 -3.521; Si 1.146 -1.422 -2.788; C 2.395 -0.042 -2.991; C -0.379 -1.054 -3.815; N 0.693 -1.600 -1.116; Si 0.609 -3.149 -0.333; C 0.054 -2.955 1.456; C -0.645 -4.275 -1.158; C 2.278 -4.003 -0.262; H 1.372 -3.863 -3.407; H 2.090 -2.778 -4.592; H 2.948 -3.124 -3.094; H 3.269 -0.219 -2.360; H 2.738 0.009 -4.028; H 1.976 0.928 -2.728; H -1.105 -1.867 -3.730; H -0.127 -0.940 -4.872; H -0.865 -0.132 -3.488; H -0.994 -2.663 1.540; H 0.650 -2.241 2.029; H 0.169 -3.928 1.941; H -0.411 -4.464 -2.207; H -0.692 -5.241 -0.648; H -1.639 -3.825 -1.115; H 3.037 -3.336 0.155; H 2.216 -4.881 0.385; H 2.625 -4.334 -1.241"}}, {"species": "Hf(NMe2)3", "name": "tris(dimethylamido)hafnium", "formula": "C6H18HfN3", "spin": "doublet", "⟨S²⟩_in_ωB97M-V": 0.752, "starts_relaxed": {"by the learned potential": 32, "by DFT, until clearly higher": 1}, "in_PBE0-D3(BJ)": {"bonds_to_the_centre": [{"ligand": "NMe2", "count": 3, "distances_Å": {"Hf–N": 2.024}, "bond_order": 1.01, "relaxed_force_constant_N_per_m": 302, "ligand's_intrinsic_charge_e": -0.33}], "angles_degrees": {"N–Hf–N": [120]}, "centre's_charge_e": {"intrinsic": 0.98, "Bader": 1.86}, "centre's_intrinsic_spin_population": 1.04, "dipole_moment_D": 0.32, "highest_filled_level_eV": -4.0, "orbital_gap_eV": 3.04, "zero_point_energy_kJ_per_mol": 639.5, "entropy_at_298_K_J_per_mol_K": 534, "strongest_harmonic_infrared_bands_[cm⁻¹,km/mol]": [[984, 354], [1293, 151], [2971, 678], [3010, 225], [3069, 131]], "atoms_Å": "Hf 0.000 0.000 0.000; C 2.575 1.302 -0.858; N 1.780 0.101 -0.957; C 2.414 -0.897 -1.779; H 2.723 1.781 -1.837; H 3.569 1.097 -0.437; H 2.100 2.036 -0.198; H 3.382 -1.215 -1.366; H 2.600 -0.523 -2.796; H 1.783 -1.784 -1.875; C -2.120 1.656 1.350; N -0.992 1.705 0.450; C -0.739 3.041 -0.024; H -1.969 2.306 2.224; H -3.052 1.972 0.860; H -2.275 0.643 1.735; H 0.094 3.054 -0.732; H -1.612 3.456 -0.546; H -0.493 3.728 0.798; C -0.179 -3.003 0.102; N -0.945 -1.782 0.170; C -2.350 -2.036 0.350; H 0.892 -2.793 0.006; H -0.301 -3.609 1.011; H -0.474 -3.627 -0.754; H -2.553 -2.567 1.292; H -2.920 -1.104 0.363; H -2.756 -2.652 -0.465"}}, {"species": "hmds", "name": "bis(trimethylsilyl)aminyl radical", "formula": "C6H18NSi2", "smiles": "C[Si](C)(C)[N][Si](C)(C)C", "spin": "doublet", "⟨S²⟩_in_ωB97M-V": 0.754}], "run_times": ["search over shapes, conformers and spins, with the learned potential OrbMol-v2, 3 runs (27 to 55 atoms): 36 to 994 s each on 4 vCPUs (AMD EPYC, Intel Xeon).", "PBE0-D3(BJ) relaxations and vibrations, in the DFT code (55 atoms): 1,453 s on 32 vCPUs (AMD EPYC).", "single points in four functionals, with PBE0's charges and bond orders, in the DFT code (55 atoms): 455 s on 32 vCPUs (AMD EPYC).", "PBE0-D3(BJ) relaxations and vibrations, in the DFT code (28 atoms): 367 s on 16 vCPUs (AMD EPYC).", "single points in four functionals, with PBE0's charges and bond orders, in the DFT code (28 atoms): 234 s on 16 vCPUs (AMD EPYC).", "PBE0-D3(BJ) relaxations and vibrations, in the DFT code (27 atoms): 251 s on 8 vCPUs (AMD EPYC).", "single points in four functionals, with PBE0's charges and bond orders, in the DFT code (27 atoms): 218 s on 8 vCPUs (AMD EPYC).", "PBE0 single points without and with spin–orbit coupling, in the DFT code (55 atoms): 74 s on 16 vCPUs (AMD EPYC).", "PBE0 single points without and with spin–orbit coupling, in the DFT code, 2 runs (27 to 28 atoms): 122 to 136 s each on 8 vCPUs (AMD EPYC).", "PBE0-D3(BJ) single points of the two unrelaxed fragments, in the DFT code (28 atoms): 39 s on 16 vCPUs (AMD EPYC)."]}